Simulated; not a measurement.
{"formula": "Sr3LaFe2O8", "space_group": "Amm2", "property": "altermagnetism and spin splitting", "method": {"name": "r²SCAN+U (U = 2.5 eV on Fe)", "program": "dft", "known_error": "Its classing of a given order agreed with a second analysis for all 137 antiferromagnets in our tests, so it is as sure as the calculated order and structure."}, "notes": ["These values belong to the calculated collinear order, which may well not be the real one, and another order would have others.", "The remaining notes are on the crystal's structure and ground state.", "In our tests on oxides, the gap in r²SCAN with a U missed measured ones by 0.5 eV on average, and was about as often too wide as too narrow.", "r²SCAN+U can choose the wrong magnetic order, or give one to a crystal that really has none."], "structure": {"cell": {"a": 5.427, "b": 5.42, "c": 12.744}, "sites": [["Sr", "2a", 0, 0, 0], ["Sr", "2a", 0, 0, 0.2885], ["Sr", "2b", 0.5, 0, 0.4994], ["La", "2b", 0.5, 0, 0.7872], ["Fe", "2a", 0, 0, 0.6397], ["Fe", "2b", 0.5, 0, 0.145], ["O", "2a", 0, 0, 0.4856], ["O", "2a", 0, 0, 0.8031], ["O", "2b", 0.5, 0, 0.3087], ["O", "2b", 0.5, 0, 0.9682], ["O", "8f", 0.257, 0.247, 0.1451]], "relaxed_in": "r²SCAN+U (U = 2.5 eV on Fe)", "starting_structure": "a guess, made by putting other elements into another crystal's structure, and relaxing or resizing it with learned potentials"}, "values": {"is_altermagnet": false, "largest_spin_moment_within_a_sphere_μB": 3.79}, "ground_state": {"method": "r²SCAN+U", "program": "dft", "energy_above_hull_meV_per_atom": 7, "magnetic_order": "antiferromagnetic"}, "notes_on_the_results": {"notes": ["In the calculated order, spins are parallel out to 5.42 Å, and opposed in all of the Fe1–Fe2 pairs at 6.86 Å and in all of the Fe1–Fe1 pairs at 6.92 Å. An element's sites are numbered as they come in the structure. The real crystal's pattern can be another.", "It isn't an altermagnet, since a translation takes one spin's atoms to the other's, which makes the two spins' bands the same at every k-point. None of the orders that were searched is one."]}}